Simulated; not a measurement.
{"formula": "ScMgRh5P2", "space_group": "P4/mmm", "property": "relaxed structure and formation energy", "method": {"name": "r²SCAN", "program": "dft", "known_error": "On compounds other than oxides and halides in our tests, it missed measured formation enthalpies by 0.06 eV per atom and volumes by 1.6% on average. Its competing phases and elements may have used any of our builds. Put on one zero, their energies agreed within 0.13 meV per atom in nine of ten, but about one magnetic run in fifty ended in another state."}, "notes": ["A learned potential took the relaxation's first steps, and DFT finished it. No distortion of lower symmetry was looked for, except any that an order of spins or orbitals brings, so the crystal may be unstable against one.", "The hull is built from a list of measured and predicted phases of these elements, in the same method. Most of those were relaxed by a learned potential and then loosely by DFT, which in a few left the potential's cell as it was.", "In our tests the cohesive energies of 22 transition metals missed by 0.4 eV per atom on average, and a compound carries its elements' errors in proportion.", "The states at the Fermi level are averaged over about 0.1 eV.", "A label such as Rh1 counts that element's sites, in the structure's order.", "Our list of phases has no other structure of this formula, so none was compared."], "values": {"formation_energy_eV_per_atom": -0.829, "energy_above_hull_meV_per_atom": 79, "cohesive_energy_eV_per_atom": 5.24, "band_gap_eV": 0.0, "states_at_fermi_level_per_eV_per_atom": 0.67, "unenhanced_sommerfeld_coefficient_mJ_per_K2_per_mol_of_atoms": 1.58, "density_g_per_cm3": 8.14, "volume_Å3_per_atom": 14.63, "magnetic_order": "none", "dimensions_of_bonding": 3, "is_polar": false, "nearest_neighbours_Å": {"P–P": 2.23, "Rh–P": 2.26, "Mg–Rh": 2.78, "Rh–Rh": 2.78, "Sc–Rh": 2.95}, "neighbours": {"Sc": "8 Rh at 2.95 Å and 8 P at 3.05 Å", "Mg": "12 Rh (8 at 2.78 and 4 at 2.84 Å) [cuboctahedron]", "Rh1": "8 Rh at 2.78 Å, 4 Mg at 2.84 Å and 2 P at 2.97 Å", "Rh2": "2 P at 2.26 Å (125° apart), 2 Mg at 2.78 Å, 6 Rh (2 at 2.78 and 4 at 2.84 Å) and 2 Sc at 2.95 Å", "P": "1 P at 2.23 Å, 5 Rh (4 at 2.26 and 1 at 2.97 Å) and 4 Sc at 3.05 Å"}, "lowest_mixture_of_other_formulas": [{"formula": "Sc3Rh7P4", "space_group": "C2/m", "share_of_atoms": 0.4, "formation_energy_eV_per_atom": -1.153, "structure_is_from": "Alexandria"}, {"formula": "Mg5Rh6P", "space_group": "Immm", "share_of_atoms": 0.267, "formation_energy_eV_per_atom": -0.612, "structure_is_from": "Alexandria"}, {"formula": "Rh2P", "space_group": "Fm-3m", "share_of_atoms": 0.219, "formation_energy_eV_per_atom": -0.844, "structure_is_from": "the Materials Project"}, {"formula": "Sc2Rh6P", "space_group": "Fm-3m", "share_of_atoms": 0.114, "formation_energy_eV_per_atom": -0.862, "structure_is_from": "Alexandria"}], "energy_above_that_mixture_meV_per_atom": 79}, "structure": {"cell": {"a": 4.012, "c": 8.184}, "sites": [["Sc", "1a", 0, 0, 0], ["Mg", "1b", 0, 0, 0.5], ["Rh", "1d", 0.5, 0.5, 0.5], ["Rh", "4i", 0, 0.5, 0.2644], ["P", "2h", 0.5, 0.5, 0.1365]], "relaxed_in": "r²SCAN", "before_relaxation": {"source": "a calculated one from the Alexandria database", "space_group": "P4/mmm", "cell": {"a": 4.05, "c": 8.231}, "sites": [["Sc", "1a", 0, 0, 0], ["Mg", "1b", 0, 0, 0.5], ["Rh", "1d", 0.5, 0.5, 0.5], ["Rh", "4i", 0, 0.5, 0.2635], ["P", "2h", 0.5, 0.5, 0.1359]]}}, "notes_on_the_results": {"notes": ["Through its 8 P, Sc shares faces with 4 Sc, and edges with 4 Sc. That count leaves out Mg and Rh.", "The formation energy is relative to hcp Sc (ferromagnetic in r²SCAN, unlike the real metal; the moments lower that metal by about 40 meV per Sc atom), hcp Mg, fcc Rh and black P (measured enthalpies usually start from red P or else from white P, which lies higher).", "No lower state came from starting with parallel or opposed spins."]}, "run_times": {"relaxation_and_ground_state": ["The learned potential PET-MAD, first guess at the structure, which DFT may not use (9 atoms): 11 s on 4 vCPUs (Intel Xeon).", "r²SCAN single point, 11 runs: from 7 s (9 atoms, 216 k-points, light settings) to 45 s (18 atoms, 144 k-points, spin-polarised, light settings) on 4 vCPUs (AMD EPYC), summing to 3.1 min.", "r²SCAN single point (18 atoms, 144 k-points, spin-polarised, light settings): 11 s on 16 vCPUs (AMD EPYC).", "r²SCAN relaxation (9 atoms, 294 k-points, 4 steps): 21 s on 4 vCPUs (AMD EPYC).", "r²SCAN relaxation (9 atoms, 648 k-points, 4 steps): 10 s on 16 vCPUs (AMD EPYC).", "r²SCAN single point with band energies (9 atoms, 384 k-points, bands at 160 k-points): 9 s on 16 vCPUs (AMD EPYC).", "Together these used 22 vCPU-minutes."]}}